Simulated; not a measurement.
{"series": "A molecule breaks one of a surface atom's bonds (the etchant: H₂O; the surface: Ge(100)-(2×1), with one Cl on each dimer atom; the site: 1; the bond: to Cl; the atom's end groups: Cl; the atom's bonds to the solid: 3)", "what_changes": "the proton's relay", "about": "These values are gathered from the members' own records, and the series may have further members that aren't given here. A pair of members is compared in the methods that have both. The methods disagree on it if two put it in opposite orders, each by more than any stated margin, and it's otherwise too close to tell if one is within that margin. Signs are counted likewise. A percentage is null where the mean size is within the margin. Agreement between methods doesn't show that they're right.", "quantities": [{"quantity": "the barrier from the lowest earlier minimum on the surface to the saddle, in eV", "methods_and_checks": ["Plane-wave PAW DFT on slabs in VASP 6.6.1, with no zero-point terms. A learned potential proposed the structures, r²SCAN+rVV10 converged them, and any other method is a single point on those. Where 17 saddles from the same search were set against experiments, mostly for small molecules on silicon and metals, r²SCAN+rVV10's energy from the gas was off by 0.38 eV on average (70% of their mean size), and too low in 16. Against seven measured activation energies of eliminations from silanes, halodisilanes and germanes in the gas, r²SCAN+rVV10 with zero-point terms was off by 0.18 eV on average (8%), and missed our mark on the changes between like reactions (0.28 eV off, or about 100% of their mean size). On those molecules ωB97M-V (7%) and CCSD(T) (5%) met our marks. The highest step of one atom's removal didn't predict the measured activation energies of eight whole etches of Si and SiO₂, and missed our mark. Three of those, all by halogens or their atoms, had a stage for which no path to a stable product was found, and the other five were off by 0.8 eV on average (about 80%). These checks, and any counts of repeated searches, are from calculations in our DFT code, another code. The quickest 26 of 28 steps that were searched afresh in both codes had the same sort of outcome, though in one a search found only a part of the path. Their r²SCAN+rVV10 barriers and other energies differed by a mean 0.018 eV (under 2%), and by at most 0.05 eV but for two reaction energies (0.13 and 0.28 eV), whose searches probably found different products. The other 2 weren't compared. RPBE has no dispersion term, so can put a state that dispersion binds, as it does a large adsorbed molecule, far too high. The methods' agreement is therefore also counted without it. A value “on a cluster” is a hybrid's on the slab, corrected to the named method on a cluster that is cut from it, and so isn't independent of that hybrid's."], "members": [{"member": "H₂O", "note": "Its own record lists a doubt. Its saddle is very loose, or another motion's.", "r²SCAN+rVV10": 0.93, "CCSD(T) on a cluster": 1.02, "HSE06-D3(BJ)": 0.95, "rev-vdW-DF2": 0.91, "RPBE": 0.59, "ωB97M-V on a cluster": 1.06}, {"member": "none", "r²SCAN+rVV10": 0.87, "CCSD(T) on a cluster": 0.97, "HSE06-D3(BJ)": 0.89, "rev-vdW-DF2": 0.82, "RPBE": 0.98, "ωB97M-V on a cluster": 0.94}], "agreement": {"margin": 0.03, "all methods but CCSD(T) on a cluster and RPBE and ωB97M-V on a cluster": {"on_each_member's_sign": {"agree": 2, "disagree": 0}, "on_each_pair's_order": {"agree": 1, "disagree": 0}}, "all methods": {"on_each_member's_sign": {"agree": 2, "disagree": 0}, "on_each_pair's_order": {"agree": 0, "disagree": 1}}, "HSE06-D3(BJ) against r²SCAN+rVV10": {"on_each_member's_sign": {"agree": 2, "disagree": 0}, "on_each_pair's_order": {"agree": 1, "disagree": 0}, "mean_difference": 0.02, "mean_absolute_difference_as_percent_of_the_mean_size": 2.2, "mean_absolute_difference_in_changes_between_members_as_percent_of_their_mean_size": 0.0}, "rev-vdW-DF2 against r²SCAN+rVV10": {"on_each_member's_sign": {"agree": 2, "disagree": 0}, "on_each_pair's_order": {"agree": 1, "disagree": 0}, "mean_difference": -0.035, "mean_absolute_difference_as_percent_of_the_mean_size": 3.9, "mean_absolute_difference_in_changes_between_members_as_percent_of_their_mean_size": 50.0}, "CCSD(T) on a cluster against r²SCAN+rVV10": {"on_each_member's_sign": {"agree": 2, "disagree": 0}, "on_each_pair's_order": {"agree": 1, "disagree": 0}, "mean_difference": 0.095, "mean_absolute_difference_as_percent_of_the_mean_size": 10.6, "mean_absolute_difference_in_changes_between_members_as_percent_of_their_mean_size": 16.7}, "RPBE against r²SCAN+rVV10": {"on_each_member's_sign": {"agree": 2, "disagree": 0}, "on_each_pair's_order": {"agree": 0, "disagree": 1}, "mean_difference": -0.115, "mean_absolute_difference_as_percent_of_the_mean_size": 25.0, "mean_absolute_difference_in_changes_between_members_as_percent_of_their_mean_size": 750.0}, "ωB97M-V on a cluster against r²SCAN+rVV10": {"on_each_member's_sign": {"agree": 2, "disagree": 0}, "on_each_pair's_order": {"agree": 1, "disagree": 0}, "mean_difference": 0.1, "mean_absolute_difference_as_percent_of_the_mean_size": 11.1, "mean_absolute_difference_in_changes_between_members_as_percent_of_their_mean_size": 100.0}}}, {"quantity": "the largest rise on the whole way from the reactants to the products, any desorption included, in eV", "methods_and_checks": ["Plane-wave PAW DFT on slabs in VASP 6.6.1, with no zero-point terms. A learned potential proposed the structures, r²SCAN+rVV10 converged them, and any other method is a single point on those. Where 17 saddles from the same search were set against experiments, mostly for small molecules on silicon and metals, r²SCAN+rVV10's energy from the gas was off by 0.38 eV on average (70% of their mean size), and too low in 16. Against seven measured activation energies of eliminations from silanes, halodisilanes and germanes in the gas, r²SCAN+rVV10 with zero-point terms was off by 0.18 eV on average (8%), and missed our mark on the changes between like reactions (0.28 eV off, or about 100% of their mean size). On those molecules ωB97M-V (7%) and CCSD(T) (5%) met our marks. The highest step of one atom's removal didn't predict the measured activation energies of eight whole etches of Si and SiO₂, and missed our mark. Three of those, all by halogens or their atoms, had a stage for which no path to a stable product was found, and the other five were off by 0.8 eV on average (about 80%). These checks, and any counts of repeated searches, are from calculations in our DFT code, another code. The quickest 26 of 28 steps that were searched afresh in both codes had the same sort of outcome, though in one a search found only a part of the path. Their r²SCAN+rVV10 barriers and other energies differed by a mean 0.018 eV (under 2%), and by at most 0.05 eV but for two reaction energies (0.13 and 0.28 eV), whose searches probably found different products. The other 2 weren't compared. RPBE has no dispersion term, so can put a state that dispersion binds, as it does a large adsorbed molecule, far too high. The methods' agreement is therefore also counted without it. A value “on a cluster” is a hybrid's on the slab, corrected to the named method on a cluster that is cut from it, and so isn't independent of that hybrid's."], "members": [{"member": "H₂O", "note": "Its own record lists a doubt. It includes the relay's own desorption.", "r²SCAN+rVV10": 1.65, "CCSD(T) on a cluster": 1.45, "HSE06-D3(BJ)": 1.56, "rev-vdW-DF2": 1.52, "RPBE": 0.79, "ωB97M-V on a cluster": 1.55}, {"member": "none", "r²SCAN+rVV10": 1.14, "CCSD(T) on a cluster": 1.05, "HSE06-D3(BJ)": 1.15, "rev-vdW-DF2": 1.1, "RPBE": 1.04, "ωB97M-V on a cluster": 1.11}], "agreement": {"margin": 0.03, "all methods but CCSD(T) on a cluster and RPBE and ωB97M-V on a cluster": {"on_each_member's_sign": {"agree": 2, "disagree": 0}, "on_each_pair's_order": {"agree": 1, "disagree": 0}}, "all methods": {"on_each_member's_sign": {"agree": 2, "disagree": 0}, "on_each_pair's_order": {"agree": 0, "disagree": 1}}, "HSE06-D3(BJ) against r²SCAN+rVV10": {"on_each_member's_sign": {"agree": 2, "disagree": 0}, "on_each_pair's_order": {"agree": 1, "disagree": 0}, "mean_difference": -0.04, "mean_absolute_difference_as_percent_of_the_mean_size": 3.6, "mean_absolute_difference_in_changes_between_members_as_percent_of_their_mean_size": 19.6}, "rev-vdW-DF2 against r²SCAN+rVV10": {"on_each_member's_sign": {"agree": 2, "disagree": 0}, "on_each_pair's_order": {"agree": 1, "disagree": 0}, "mean_difference": -0.085, "mean_absolute_difference_as_percent_of_the_mean_size": 6.1, "mean_absolute_difference_in_changes_between_members_as_percent_of_their_mean_size": 17.6}, "CCSD(T) on a cluster against r²SCAN+rVV10": {"on_each_member's_sign": {"agree": 2, "disagree": 0}, "on_each_pair's_order": {"agree": 1, "disagree": 0}, "mean_difference": -0.145, "mean_absolute_difference_as_percent_of_the_mean_size": 10.4, "mean_absolute_difference_in_changes_between_members_as_percent_of_their_mean_size": 21.6}, "RPBE against r²SCAN+rVV10": {"on_each_member's_sign": {"agree": 2, "disagree": 0}, "on_each_pair's_order": {"agree": 0, "disagree": 1}, "mean_difference": -0.48, "mean_absolute_difference_as_percent_of_the_mean_size": 34.4, "mean_absolute_difference_in_changes_between_members_as_percent_of_their_mean_size": 149.0}, "ωB97M-V on a cluster against r²SCAN+rVV10": {"on_each_member's_sign": {"agree": 2, "disagree": 0}, "on_each_pair's_order": {"agree": 1, "disagree": 0}, "mean_difference": -0.065, "mean_absolute_difference_as_percent_of_the_mean_size": 4.7, "mean_absolute_difference_in_changes_between_members_as_percent_of_their_mean_size": 13.7}}}, {"quantity": "the saddle's energy from the gas, in eV", "methods_and_checks": ["Plane-wave PAW DFT on slabs in VASP 6.6.1, with no zero-point terms. A learned potential proposed the structures, r²SCAN+rVV10 converged them, and any other method is a single point on those. Where 17 saddles from the same search were set against experiments, mostly for small molecules on silicon and metals, r²SCAN+rVV10's energy from the gas was off by 0.38 eV on average (70% of their mean size), and too low in 16. Against seven measured activation energies of eliminations from silanes, halodisilanes and germanes in the gas, r²SCAN+rVV10 with zero-point terms was off by 0.18 eV on average (8%), and missed our mark on the changes between like reactions (0.28 eV off, or about 100% of their mean size). On those molecules ωB97M-V (7%) and CCSD(T) (5%) met our marks. The highest step of one atom's removal didn't predict the measured activation energies of eight whole etches of Si and SiO₂, and missed our mark. Three of those, all by halogens or their atoms, had a stage for which no path to a stable product was found, and the other five were off by 0.8 eV on average (about 80%). These checks, and any counts of repeated searches, are from calculations in our DFT code, another code. The quickest 26 of 28 steps that were searched afresh in both codes had the same sort of outcome, though in one a search found only a part of the path. Their r²SCAN+rVV10 barriers and other energies differed by a mean 0.018 eV (under 2%), and by at most 0.05 eV but for two reaction energies (0.13 and 0.28 eV), whose searches probably found different products. The other 2 weren't compared. RPBE has no dispersion term, so can put a state that dispersion binds, as it does a large adsorbed molecule, far too high. The methods' agreement is therefore also counted without it. A value “on a cluster” is a hybrid's on the slab, corrected to the named method on a cluster that is cut from it, and so isn't independent of that hybrid's."], "members": [{"member": "H₂O", "note": "Its own record lists a doubt. Its saddle is very loose, or another motion's.", "r²SCAN+rVV10": -0.19, "CCSD(T) on a cluster": 0.12, "HSE06-D3(BJ)": 0.03, "rev-vdW-DF2": -0.08, "RPBE": 0.79, "ωB97M-V on a cluster": 0.08}, {"member": "none", "r²SCAN+rVV10": 0.28, "CCSD(T) on a cluster": 0.48, "HSE06-D3(BJ)": 0.39, "rev-vdW-DF2": 0.28, "RPBE": 1.04, "ωB97M-V on a cluster": 0.41}], "agreement": {"margin": 0.03, "all methods but CCSD(T) on a cluster and RPBE and ωB97M-V on a cluster": {"on_each_member's_sign": {"agree": 1, "disagree": 0, "too_close_to_tell": 1}, "on_each_pair's_order": {"agree": 1, "disagree": 0}}, "all methods": {"on_each_member's_sign": {"agree": 1, "disagree": 1}, "on_each_pair's_order": {"agree": 1, "disagree": 0}}, "HSE06-D3(BJ) against r²SCAN+rVV10": {"on_each_member's_sign": {"agree": 1, "disagree": 0, "too_close_to_tell": 1}, "on_each_pair's_order": {"agree": 1, "disagree": 0}, "mean_difference": 0.165, "mean_absolute_difference_as_percent_of_the_mean_size": 70.2, "mean_absolute_difference_in_changes_between_members_as_percent_of_their_mean_size": 23.4}, "rev-vdW-DF2 against r²SCAN+rVV10": {"on_each_member's_sign": {"agree": 2, "disagree": 0}, "on_each_pair's_order": {"agree": 1, "disagree": 0}, "mean_difference": 0.055, "mean_absolute_difference_as_percent_of_the_mean_size": 23.4, "mean_absolute_difference_in_changes_between_members_as_percent_of_their_mean_size": 23.4}, "CCSD(T) on a cluster against r²SCAN+rVV10": {"on_each_member's_sign": {"agree": 1, "disagree": 1}, "on_each_pair's_order": {"agree": 1, "disagree": 0}, "mean_difference": 0.255, "mean_absolute_difference_as_percent_of_the_mean_size": 108.5, "mean_absolute_difference_in_changes_between_members_as_percent_of_their_mean_size": 23.4}, "RPBE against r²SCAN+rVV10": {"on_each_member's_sign": {"agree": 1, "disagree": 1}, "on_each_pair's_order": {"agree": 1, "disagree": 0}, "mean_difference": 0.87, "mean_absolute_difference_as_percent_of_the_mean_size": 370.2, "mean_absolute_difference_in_changes_between_members_as_percent_of_their_mean_size": 46.8}, "ωB97M-V on a cluster against r²SCAN+rVV10": {"on_each_member's_sign": {"agree": 1, "disagree": 1}, "on_each_pair's_order": {"agree": 1, "disagree": 0}, "mean_difference": 0.2, "mean_absolute_difference_as_percent_of_the_mean_size": 85.1, "mean_absolute_difference_in_changes_between_members_as_percent_of_their_mean_size": 29.8}}}, {"quantity": "the adsorption energy, in eV", "methods_and_checks": ["Plane-wave PAW DFT on slabs in VASP 6.6.1, with no zero-point terms. A learned potential proposed the structures, r²SCAN+rVV10 converged them, and any other method is a single point on those. Where 17 saddles from the same search were set against experiments, mostly for small molecules on silicon and metals, r²SCAN+rVV10's energy from the gas was off by 0.38 eV on average (70% of their mean size), and too low in 16. Against seven measured activation energies of eliminations from silanes, halodisilanes and germanes in the gas, r²SCAN+rVV10 with zero-point terms was off by 0.18 eV on average (8%), and missed our mark on the changes between like reactions (0.28 eV off, or about 100% of their mean size). On those molecules ωB97M-V (7%) and CCSD(T) (5%) met our marks. The highest step of one atom's removal didn't predict the measured activation energies of eight whole etches of Si and SiO₂, and missed our mark. Three of those, all by halogens or their atoms, had a stage for which no path to a stable product was found, and the other five were off by 0.8 eV on average (about 80%). These checks, and any counts of repeated searches, are from calculations in our DFT code, another code. The quickest 26 of 28 steps that were searched afresh in both codes had the same sort of outcome, though in one a search found only a part of the path. Their r²SCAN+rVV10 barriers and other energies differed by a mean 0.018 eV (under 2%), and by at most 0.05 eV but for two reaction energies (0.13 and 0.28 eV), whose searches probably found different products. The other 2 weren't compared. RPBE has no dispersion term, so can put a state that dispersion binds, as it does a large adsorbed molecule, far too high. The methods' agreement is therefore also counted without it. A value “on a cluster” is a hybrid's on the slab, corrected to the named method on a cluster that is cut from it, and so isn't independent of that hybrid's."], "members": [{"member": "H₂O", "note": "Its own record lists a doubt.", "r²SCAN+rVV10": -1.12, "CCSD(T) on a cluster": -0.9, "HSE06-D3(BJ)": -0.92, "rev-vdW-DF2": -0.99, "RPBE": 0.2, "ωB97M-V on a cluster": -0.98}, {"member": "none", "r²SCAN+rVV10": -0.59, "CCSD(T) on a cluster": -0.49, "HSE06-D3(BJ)": -0.5, "rev-vdW-DF2": -0.54, "RPBE": 0.06, "ωB97M-V on a cluster": -0.53}], "agreement": {"margin": 0.03, "all methods but CCSD(T) on a cluster and RPBE and ωB97M-V on a cluster": {"on_each_member's_sign": {"agree": 2, "disagree": 0}, "on_each_pair's_order": {"agree": 1, "disagree": 0}}, "all methods": {"on_each_member's_sign": {"agree": 0, "disagree": 2}, "on_each_pair's_order": {"agree": 0, "disagree": 1}}, "HSE06-D3(BJ) against r²SCAN+rVV10": {"on_each_member's_sign": {"agree": 2, "disagree": 0}, "on_each_pair's_order": {"agree": 1, "disagree": 0}, "mean_difference": 0.145, "mean_absolute_difference_as_percent_of_the_mean_size": 17.0, "mean_absolute_difference_in_changes_between_members_as_percent_of_their_mean_size": 20.8}, "rev-vdW-DF2 against r²SCAN+rVV10": {"on_each_member's_sign": {"agree": 2, "disagree": 0}, "on_each_pair's_order": {"agree": 1, "disagree": 0}, "mean_difference": 0.09, "mean_absolute_difference_as_percent_of_the_mean_size": 10.5, "mean_absolute_difference_in_changes_between_members_as_percent_of_their_mean_size": 15.1}, "CCSD(T) on a cluster against r²SCAN+rVV10": {"on_each_member's_sign": {"agree": 2, "disagree": 0}, "on_each_pair's_order": {"agree": 1, "disagree": 0}, "mean_difference": 0.16, "mean_absolute_difference_as_percent_of_the_mean_size": 18.7, "mean_absolute_difference_in_changes_between_members_as_percent_of_their_mean_size": 22.6}, "RPBE against r²SCAN+rVV10": {"on_each_member's_sign": {"agree": 0, "disagree": 2}, "on_each_pair's_order": {"agree": 0, "disagree": 1}, "mean_difference": 0.985, "mean_absolute_difference_as_percent_of_the_mean_size": 115.2, "mean_absolute_difference_in_changes_between_members_as_percent_of_their_mean_size": 126.4}, "ωB97M-V on a cluster against r²SCAN+rVV10": {"on_each_member's_sign": {"agree": 2, "disagree": 0}, "on_each_pair's_order": {"agree": 1, "disagree": 0}, "mean_difference": 0.1, "mean_absolute_difference_as_percent_of_the_mean_size": 11.7, "mean_absolute_difference_in_changes_between_members_as_percent_of_their_mean_size": 15.1}}}, {"quantity": "the reaction energy, in eV", "methods_and_checks": ["Plane-wave PAW DFT on slabs in VASP 6.6.1, with no zero-point terms. A learned potential proposed the structures, r²SCAN+rVV10 converged them, and any other method is a single point on those. Where 17 saddles from the same search were set against experiments, mostly for small molecules on silicon and metals, r²SCAN+rVV10's energy from the gas was off by 0.38 eV on average (70% of their mean size), and too low in 16. Against seven measured activation energies of eliminations from silanes, halodisilanes and germanes in the gas, r²SCAN+rVV10 with zero-point terms was off by 0.18 eV on average (8%), and missed our mark on the changes between like reactions (0.28 eV off, or about 100% of their mean size). On those molecules ωB97M-V (7%) and CCSD(T) (5%) met our marks. The highest step of one atom's removal didn't predict the measured activation energies of eight whole etches of Si and SiO₂, and missed our mark. Three of those, all by halogens or their atoms, had a stage for which no path to a stable product was found, and the other five were off by 0.8 eV on average (about 80%). These checks, and any counts of repeated searches, are from calculations in our DFT code, another code. The quickest 26 of 28 steps that were searched afresh in both codes had the same sort of outcome, though in one a search found only a part of the path. Their r²SCAN+rVV10 barriers and other energies differed by a mean 0.018 eV (under 2%), and by at most 0.05 eV but for two reaction energies (0.13 and 0.28 eV), whose searches probably found different products. The other 2 weren't compared. RPBE has no dispersion term, so can put a state that dispersion binds, as it does a large adsorbed molecule, far too high. The methods' agreement is therefore also counted without it. A value “on a cluster” is a hybrid's on the slab, corrected to the named method on a cluster that is cut from it, and so isn't independent of that hybrid's. A relay comes back unchanged, so it can't change this energy. Any differences here only show which forms of the surface and the product each case's search found."], "members": [{"member": "H₂O", "note": "Its own record lists a doubt.", "r²SCAN+rVV10": 0.54, "CCSD(T) on a cluster": 0.55, "HSE06-D3(BJ)": 0.63, "rev-vdW-DF2": 0.53, "RPBE": 0.44, "ωB97M-V on a cluster": 0.57}, {"member": "none", "r²SCAN+rVV10": 0.55, "CCSD(T) on a cluster": 0.56, "HSE06-D3(BJ)": 0.65, "rev-vdW-DF2": 0.57, "RPBE": 0.48, "ωB97M-V on a cluster": 0.58}], "agreement": {"margin": 0.03, "all methods but CCSD(T) on a cluster and RPBE and ωB97M-V on a cluster": {"on_each_member's_sign": {"agree": 2, "disagree": 0}, "on_each_pair's_order": {"agree": 0, "disagree": 0, "too_close_to_tell": 1}}, "all methods": {"on_each_member's_sign": {"agree": 2, "disagree": 0}, "on_each_pair's_order": {"agree": 0, "disagree": 0, "too_close_to_tell": 1}}, "HSE06-D3(BJ) against r²SCAN+rVV10": {"on_each_member's_sign": {"agree": 2, "disagree": 0}, "on_each_pair's_order": {"agree": 0, "disagree": 0, "too_close_to_tell": 1}, "mean_difference": 0.095, "mean_absolute_difference_as_percent_of_the_mean_size": 17.4, "mean_absolute_difference_in_changes_between_members_as_percent_of_their_mean_size": null}, "rev-vdW-DF2 against r²SCAN+rVV10": {"on_each_member's_sign": {"agree": 2, "disagree": 0}, "on_each_pair's_order": {"agree": 0, "disagree": 0, "too_close_to_tell": 1}, "mean_difference": 0.005, "mean_absolute_difference_as_percent_of_the_mean_size": 2.8, "mean_absolute_difference_in_changes_between_members_as_percent_of_their_mean_size": null}, "CCSD(T) on a cluster against r²SCAN+rVV10": {"on_each_member's_sign": {"agree": 2, "disagree": 0}, "on_each_pair's_order": {"agree": 0, "disagree": 0, "too_close_to_tell": 1}, "mean_difference": 0.01, "mean_absolute_difference_as_percent_of_the_mean_size": 1.8, "mean_absolute_difference_in_changes_between_members_as_percent_of_their_mean_size": null}, "RPBE against r²SCAN+rVV10": {"on_each_member's_sign": {"agree": 2, "disagree": 0}, "on_each_pair's_order": {"agree": 0, "disagree": 0, "too_close_to_tell": 1}, "mean_difference": -0.085, "mean_absolute_difference_as_percent_of_the_mean_size": 15.6, "mean_absolute_difference_in_changes_between_members_as_percent_of_their_mean_size": null}, "ωB97M-V on a cluster against r²SCAN+rVV10": {"on_each_member's_sign": {"agree": 2, "disagree": 0}, "on_each_pair's_order": {"agree": 0, "disagree": 0, "too_close_to_tell": 1}, "mean_difference": 0.03, "mean_absolute_difference_as_percent_of_the_mean_size": 5.5, "mean_absolute_difference_in_changes_between_members_as_percent_of_their_mean_size": null}}}]}